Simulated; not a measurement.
{"formula": "HgTe", "space_group": "P3_221", "property": "electric field gradients and quadrupole couplings", "method": {"name": "r²SCAN+rVV10", "program": "dft", "known_error": "These runs use's own PAW data, which differ from the ground state's."}, "notes": ["The gradients are for atoms at rest. Vzz is the tensor's principal value of largest size. A coupling is the size of eQVzz/h, for the isotope's tabulated quadrupole moment Q (Stone, IAEA, INDC(NDS)-0833, 2021).", "Spin–orbit coupling is left out, which can move the gradients at and beside Hg and Te. In our tests it moved some heavy elements' by next to nothing, and Bi's in Bi₂Se₃ by over half.", "We haven't compared a gradient at Hg with measurement, so the known error doesn't cover it.", "The remaining notes are on the crystal's structure and ground state.", "Without spin–orbit coupling, a narrow gap in r²SCAN+rVV10 of a compound of Sb, Te, Hg or Tl can be too wide as well as too narrow."], "values": {"sites": {"Hg": {"Vzz_1e21_V_per_m2": -43.3, "asymmetry": 0.09, "Vzz_axis": "towards a neighbouring Te", "isotope": "201Hg", "quadrupole_coupling_size_MHz": 405, "highest_NQR_line_MHz": 203}, "Te": {"Vzz_1e21_V_per_m2": -30.7, "asymmetry": 0.73}}}, "structure": {"cell": {"a": 4.558, "c": 10.285}, "sites": [["Hg", "3a", 0.3372, 0, "2/3"], ["Te", "3b", 0.4695, 0, "1/6"]], "relaxed_in": "r²SCAN+rVV10", "starting_structure": "a calculated one from the Materials Project"}, "ground_state": {"method": "r²SCAN+rVV10", "program": "dft", "energy_above_hull_meV_per_atom": 9, "magnetic_order": "none"}, "notes_on_the_results": {"notes": ["Among the atoms of Hg, Vzz lies along 3 different directions.", "The remaining notes are on the crystal's structure and ground state.", "The crystal lies 9 meV per atom above another structure of this formula, a measured one (COD 1537778) in space group F-43m."]}, "run_times": {"this_property": ["r²SCAN+rVV10 single point with electric field gradients (6 atoms, 243 k-points): 19 s on 4 vCPUs (Intel Xeon)."]}}